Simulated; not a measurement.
{"series": "dissociative adsorption, as the crystal changes (reaction: Ga(C₂H₅)₃(g) → Ga(C₂H₅)₂* + C₂H₅*; face: (110); cover of the other sites: none; site: two top atoms that face each other across a trough)", "what_changes": "the crystal", "about": "These values are gathered from the members' own records, and the series may have further members that aren't given here. A pair of members is compared in the methods that have both. The methods disagree on it if two put it in opposite orders, each by more than any stated margin, and it's otherwise too close to tell if one is within that margin. Signs are counted likewise. A percentage is null where the mean size is within the margin. Agreement between methods doesn't show that they're right.", "quantities": [{"quantity": "the barrier from the lowest earlier minimum on the surface to the saddle, in eV", "methods_and_checks": ["Plane-wave PAW DFT on slabs in the DFT code, with no zero-point terms. A learned potential proposed the structures, r²SCAN+rVV10 converged them, and any other method is a single point on those. This sort of step missed our check against measurements. Against 3 measured activation energies of hydrides' and HCl's sticking on Si(001) and Ge(001), with zero-point terms added and the lowest of our mechanisms for each, r²SCAN+rVV10 was off by 0.33 eV on average (98% of their mean size), and too low in each. On the same structures the error was 0.26 eV (77%) in HSE06-D3(BJ), 0.21 eV (62%) in rev-vdW-DF2, 0.19 eV (57%) in RPBE. An apparent activation energy of sticking is only a rough measure of the saddle's energy from the gas. RPBE has no dispersion term, so can put a state that dispersion binds, as it does a large adsorbed molecule, far too high. The methods' agreement is therefore also counted without it."], "members": [{"member": "GaAs, at two top atoms that face each other across a trough (bare Ga and bare As)", "r²SCAN+rVV10": 0.02, "HSE06-D3(BJ)": 0.02, "rev-vdW-DF2": 0.04, "RPBE": 0.06, "ωB97M-V": 0.05}, {"member": "InP, at two top atoms that face each other across a trough (bare In and bare P)", "r²SCAN+rVV10": 0.1, "HSE06-D3(BJ)": 0.1, "rev-vdW-DF2": 0.1, "RPBE": 0.13, "ωB97M-V": 0.13}], "agreement": {"margin": 0.03, "all methods but RPBE": {"on_each_member's_sign": {"agree": 1, "disagree": 0, "too_close_to_tell": 1}, "on_each_pair's_order": {"agree": 1, "disagree": 0}}, "all methods": {"on_each_member's_sign": {"agree": 1, "disagree": 0, "too_close_to_tell": 1}, "on_each_pair's_order": {"agree": 1, "disagree": 0}}, "HSE06-D3(BJ) against r²SCAN+rVV10": {"on_each_member's_sign": {"agree": 1, "disagree": 0, "too_close_to_tell": 1}, "on_each_pair's_order": {"agree": 1, "disagree": 0}, "mean_difference": 0.0, "mean_absolute_difference_as_percent_of_the_mean_size": 0.0, "mean_absolute_difference_in_changes_between_members_as_percent_of_their_mean_size": 0.0}, "rev-vdW-DF2 against r²SCAN+rVV10": {"on_each_member's_sign": {"agree": 1, "disagree": 0, "too_close_to_tell": 1}, "on_each_pair's_order": {"agree": 1, "disagree": 0}, "mean_difference": 0.01, "mean_absolute_difference_as_percent_of_the_mean_size": 16.7, "mean_absolute_difference_in_changes_between_members_as_percent_of_their_mean_size": 25.0}, "ωB97M-V against r²SCAN+rVV10": {"on_each_member's_sign": {"agree": 1, "disagree": 0, "too_close_to_tell": 1}, "on_each_pair's_order": {"agree": 1, "disagree": 0}, "mean_difference": 0.03, "mean_absolute_difference_as_percent_of_the_mean_size": 50.0, "mean_absolute_difference_in_changes_between_members_as_percent_of_their_mean_size": 0.0}, "RPBE against r²SCAN+rVV10": {"on_each_member's_sign": {"agree": 1, "disagree": 0, "too_close_to_tell": 1}, "on_each_pair's_order": {"agree": 1, "disagree": 0}, "mean_difference": 0.035, "mean_absolute_difference_as_percent_of_the_mean_size": 58.3, "mean_absolute_difference_in_changes_between_members_as_percent_of_their_mean_size": 12.5}}}, {"quantity": "the largest rise on the whole way from the reactants to the products, any desorption included, in eV", "methods_and_checks": ["Plane-wave PAW DFT on slabs in the DFT code, with no zero-point terms. A learned potential proposed the structures, r²SCAN+rVV10 converged them, and any other method is a single point on those. This sort of step missed our check against measurements. Against 3 measured activation energies of hydrides' and HCl's sticking on Si(001) and Ge(001), with zero-point terms added and the lowest of our mechanisms for each, r²SCAN+rVV10 was off by 0.33 eV on average (98% of their mean size), and too low in each. On the same structures the error was 0.26 eV (77%) in HSE06-D3(BJ), 0.21 eV (62%) in rev-vdW-DF2, 0.19 eV (57%) in RPBE. An apparent activation energy of sticking is only a rough measure of the saddle's energy from the gas. RPBE has no dispersion term, so can put a state that dispersion binds, as it does a large adsorbed molecule, far too high. The methods' agreement is therefore also counted without it."], "members": [{"member": "GaAs, at two top atoms that face each other across a trough (bare Ga and bare As)", "r²SCAN+rVV10": 0.02, "HSE06-D3(BJ)": 0.02, "rev-vdW-DF2": 0.04, "RPBE": 0.41, "ωB97M-V": 0.05}, {"member": "InP, at two top atoms that face each other across a trough (bare In and bare P)", "r²SCAN+rVV10": 0.1, "HSE06-D3(BJ)": 0.1, "rev-vdW-DF2": 0.1, "RPBE": 0.23, "ωB97M-V": 0.13}], "agreement": {"margin": 0.03, "all methods but RPBE": {"on_each_member's_sign": {"agree": 1, "disagree": 0, "too_close_to_tell": 1}, "on_each_pair's_order": {"agree": 1, "disagree": 0}}, "all methods": {"on_each_member's_sign": {"agree": 1, "disagree": 0, "too_close_to_tell": 1}, "on_each_pair's_order": {"agree": 0, "disagree": 1}}, "HSE06-D3(BJ) against r²SCAN+rVV10": {"on_each_member's_sign": {"agree": 1, "disagree": 0, "too_close_to_tell": 1}, "on_each_pair's_order": {"agree": 1, "disagree": 0}, "mean_difference": 0.0, "mean_absolute_difference_as_percent_of_the_mean_size": 0.0, "mean_absolute_difference_in_changes_between_members_as_percent_of_their_mean_size": 0.0}, "rev-vdW-DF2 against r²SCAN+rVV10": {"on_each_member's_sign": {"agree": 1, "disagree": 0, "too_close_to_tell": 1}, "on_each_pair's_order": {"agree": 1, "disagree": 0}, "mean_difference": 0.01, "mean_absolute_difference_as_percent_of_the_mean_size": 16.7, "mean_absolute_difference_in_changes_between_members_as_percent_of_their_mean_size": 25.0}, "ωB97M-V against r²SCAN+rVV10": {"on_each_member's_sign": {"agree": 1, "disagree": 0, "too_close_to_tell": 1}, "on_each_pair's_order": {"agree": 1, "disagree": 0}, "mean_difference": 0.03, "mean_absolute_difference_as_percent_of_the_mean_size": 50.0, "mean_absolute_difference_in_changes_between_members_as_percent_of_their_mean_size": 0.0}, "RPBE against r²SCAN+rVV10": {"on_each_member's_sign": {"agree": 1, "disagree": 0, "too_close_to_tell": 1}, "on_each_pair's_order": {"agree": 0, "disagree": 1}, "mean_difference": 0.26, "mean_absolute_difference_as_percent_of_the_mean_size": 433.3, "mean_absolute_difference_in_changes_between_members_as_percent_of_their_mean_size": 325.0}}}, {"quantity": "the saddle's energy from the gas, in eV", "methods_and_checks": ["Plane-wave PAW DFT on slabs in the DFT code, with no zero-point terms. A learned potential proposed the structures, r²SCAN+rVV10 converged them, and any other method is a single point on those. This sort of step missed our check against measurements. Against 3 measured activation energies of hydrides' and HCl's sticking on Si(001) and Ge(001), with zero-point terms added and the lowest of our mechanisms for each, r²SCAN+rVV10 was off by 0.33 eV on average (98% of their mean size), and too low in each. On the same structures the error was 0.26 eV (77%) in HSE06-D3(BJ), 0.21 eV (62%) in rev-vdW-DF2, 0.19 eV (57%) in RPBE. An apparent activation energy of sticking is only a rough measure of the saddle's energy from the gas. RPBE has no dispersion term, so can put a state that dispersion binds, as it does a large adsorbed molecule, far too high. The methods' agreement is therefore also counted without it."], "members": [{"member": "GaAs, at two top atoms that face each other across a trough (bare Ga and bare As)", "r²SCAN+rVV10": -1.32, "HSE06-D3(BJ)": -1.5, "rev-vdW-DF2": -1.02, "RPBE": 0.41, "ωB97M-V": -1.28}, {"member": "InP, at two top atoms that face each other across a trough (bare In and bare P)", "r²SCAN+rVV10": -1.46, "HSE06-D3(BJ)": -1.58, "rev-vdW-DF2": -1.17, "RPBE": 0.23, "ωB97M-V": -1.39}], "agreement": {"margin": 0.03, "all methods but RPBE": {"on_each_member's_sign": {"agree": 2, "disagree": 0}, "on_each_pair's_order": {"agree": 1, "disagree": 0}}, "all methods": {"on_each_member's_sign": {"agree": 0, "disagree": 2}, "on_each_pair's_order": {"agree": 1, "disagree": 0}}, "HSE06-D3(BJ) against r²SCAN+rVV10": {"on_each_member's_sign": {"agree": 2, "disagree": 0}, "on_each_pair's_order": {"agree": 1, "disagree": 0}, "mean_difference": -0.15, "mean_absolute_difference_as_percent_of_the_mean_size": 10.8, "mean_absolute_difference_in_changes_between_members_as_percent_of_their_mean_size": 42.9}, "rev-vdW-DF2 against r²SCAN+rVV10": {"on_each_member's_sign": {"agree": 2, "disagree": 0}, "on_each_pair's_order": {"agree": 1, "disagree": 0}, "mean_difference": 0.295, "mean_absolute_difference_as_percent_of_the_mean_size": 21.2, "mean_absolute_difference_in_changes_between_members_as_percent_of_their_mean_size": 7.1}, "ωB97M-V against r²SCAN+rVV10": {"on_each_member's_sign": {"agree": 2, "disagree": 0}, "on_each_pair's_order": {"agree": 1, "disagree": 0}, "mean_difference": 0.055, "mean_absolute_difference_as_percent_of_the_mean_size": 4.0, "mean_absolute_difference_in_changes_between_members_as_percent_of_their_mean_size": 21.4}, "RPBE against r²SCAN+rVV10": {"on_each_member's_sign": {"agree": 0, "disagree": 2}, "on_each_pair's_order": {"agree": 1, "disagree": 0}, "mean_difference": 1.71, "mean_absolute_difference_as_percent_of_the_mean_size": 123.0, "mean_absolute_difference_in_changes_between_members_as_percent_of_their_mean_size": 28.6}}}, {"quantity": "the adsorption energy, in eV", "methods_and_checks": ["Plane-wave PAW DFT on slabs in the DFT code, with no zero-point terms. A learned potential proposed the structures, r²SCAN+rVV10 converged them, and any other method is a single point on those. This sort of step missed our check against measurements. Against 3 measured activation energies of hydrides' and HCl's sticking on Si(001) and Ge(001), with zero-point terms added and the lowest of our mechanisms for each, r²SCAN+rVV10 was off by 0.33 eV on average (98% of their mean size), and too low in each. On the same structures the error was 0.26 eV (77%) in HSE06-D3(BJ), 0.21 eV (62%) in rev-vdW-DF2, 0.19 eV (57%) in RPBE. An apparent activation energy of sticking is only a rough measure of the saddle's energy from the gas. RPBE has no dispersion term, so can put a state that dispersion binds, as it does a large adsorbed molecule, far too high. The methods' agreement is therefore also counted without it."], "members": [{"member": "GaAs, at two top atoms that face each other across a trough (bare Ga and bare As)", "r²SCAN+rVV10": -1.33, "HSE06-D3(BJ)": -1.53, "rev-vdW-DF2": -1.06, "RPBE": 0.35, "ωB97M-V": -1.32}, {"member": "InP, at two top atoms that face each other across a trough (bare In and bare P)", "r²SCAN+rVV10": -1.55, "HSE06-D3(BJ)": -1.69, "rev-vdW-DF2": -1.27, "RPBE": 0.1, "ωB97M-V": -1.52}], "agreement": {"margin": 0.03, "all methods but RPBE": {"on_each_member's_sign": {"agree": 2, "disagree": 0}, "on_each_pair's_order": {"agree": 1, "disagree": 0}}, "all methods": {"on_each_member's_sign": {"agree": 0, "disagree": 2}, "on_each_pair's_order": {"agree": 1, "disagree": 0}}, "HSE06-D3(BJ) against r²SCAN+rVV10": {"on_each_member's_sign": {"agree": 2, "disagree": 0}, "on_each_pair's_order": {"agree": 1, "disagree": 0}, "mean_difference": -0.17, "mean_absolute_difference_as_percent_of_the_mean_size": 11.8, "mean_absolute_difference_in_changes_between_members_as_percent_of_their_mean_size": 27.3}, "rev-vdW-DF2 against r²SCAN+rVV10": {"on_each_member's_sign": {"agree": 2, "disagree": 0}, "on_each_pair's_order": {"agree": 1, "disagree": 0}, "mean_difference": 0.275, "mean_absolute_difference_as_percent_of_the_mean_size": 19.1, "mean_absolute_difference_in_changes_between_members_as_percent_of_their_mean_size": 4.5}, "ωB97M-V against r²SCAN+rVV10": {"on_each_member's_sign": {"agree": 2, "disagree": 0}, "on_each_pair's_order": {"agree": 1, "disagree": 0}, "mean_difference": 0.02, "mean_absolute_difference_as_percent_of_the_mean_size": 1.4, "mean_absolute_difference_in_changes_between_members_as_percent_of_their_mean_size": 9.1}, "RPBE against r²SCAN+rVV10": {"on_each_member's_sign": {"agree": 0, "disagree": 2}, "on_each_pair's_order": {"agree": 1, "disagree": 0}, "mean_difference": 1.67, "mean_absolute_difference_as_percent_of_the_mean_size": 115.6, "mean_absolute_difference_in_changes_between_members_as_percent_of_their_mean_size": 13.6}}}, {"quantity": "the reaction energy, in eV", "methods_and_checks": ["Plane-wave PAW DFT on slabs in the DFT code, with no zero-point terms. A learned potential proposed the structures, r²SCAN+rVV10 converged them, and any other method is a single point on those. This sort of step missed our check against measurements. Against 3 measured activation energies of hydrides' and HCl's sticking on Si(001) and Ge(001), with zero-point terms added and the lowest of our mechanisms for each, r²SCAN+rVV10 was off by 0.33 eV on average (98% of their mean size), and too low in each. On the same structures the error was 0.26 eV (77%) in HSE06-D3(BJ), 0.21 eV (62%) in rev-vdW-DF2, 0.19 eV (57%) in RPBE. An apparent activation energy of sticking is only a rough measure of the saddle's energy from the gas. RPBE has no dispersion term, so can put a state that dispersion binds, as it does a large adsorbed molecule, far too high. The methods' agreement is therefore also counted without it."], "members": [{"member": "GaAs, at two top atoms that face each other across a trough (bare Ga and bare As)", "r²SCAN+rVV10": -1.51, "HSE06-D3(BJ)": -1.7, "rev-vdW-DF2": -1.21, "RPBE": 0.19, "ωB97M-V": -1.51}, {"member": "InP, at two top atoms that face each other across a trough (bare In and bare P)", "r²SCAN+rVV10": -1.5, "HSE06-D3(BJ)": -1.64, "rev-vdW-DF2": -1.23, "RPBE": 0.14, "ωB97M-V": -1.48}], "agreement": {"margin": 0.03, "all methods but RPBE": {"on_each_member's_sign": {"agree": 2, "disagree": 0}, "on_each_pair's_order": {"agree": 0, "disagree": 0, "too_close_to_tell": 1}}, "all methods": {"on_each_member's_sign": {"agree": 0, "disagree": 2}, "on_each_pair's_order": {"agree": 0, "disagree": 1}}, "HSE06-D3(BJ) against r²SCAN+rVV10": {"on_each_member's_sign": {"agree": 2, "disagree": 0}, "on_each_pair's_order": {"agree": 0, "disagree": 0, "too_close_to_tell": 1}, "mean_difference": -0.165, "mean_absolute_difference_as_percent_of_the_mean_size": 11.0, "mean_absolute_difference_in_changes_between_members_as_percent_of_their_mean_size": null}, "rev-vdW-DF2 against r²SCAN+rVV10": {"on_each_member's_sign": {"agree": 2, "disagree": 0}, "on_each_pair's_order": {"agree": 0, "disagree": 0, "too_close_to_tell": 1}, "mean_difference": 0.285, "mean_absolute_difference_as_percent_of_the_mean_size": 18.9, "mean_absolute_difference_in_changes_between_members_as_percent_of_their_mean_size": null}, "ωB97M-V against r²SCAN+rVV10": {"on_each_member's_sign": {"agree": 2, "disagree": 0}, "on_each_pair's_order": {"agree": 0, "disagree": 0, "too_close_to_tell": 1}, "mean_difference": 0.01, "mean_absolute_difference_as_percent_of_the_mean_size": 0.7, "mean_absolute_difference_in_changes_between_members_as_percent_of_their_mean_size": null}, "RPBE against r²SCAN+rVV10": {"on_each_member's_sign": {"agree": 0, "disagree": 2}, "on_each_pair's_order": {"agree": 0, "disagree": 0, "too_close_to_tell": 1}, "mean_difference": 1.67, "mean_absolute_difference_as_percent_of_the_mean_size": 111.0, "mean_absolute_difference_in_changes_between_members_as_percent_of_their_mean_size": null}}}]}